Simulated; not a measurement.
{"formula": "Mg2Pd6P", "space_group": "Immm", "property": "optical response and colour of a metal", "method": {"name": "r²SCAN", "program": "dft", "known_error": "In our tests on 21 metals, its reflectance near 633 nm missed the measured one by 4 percentage points in the median, but by 19 to 28 in copper, TiN and AuAl₂, and in an earlier test by 38 in VN."}, "notes": ["The spectrum is that of independent particles, without local fields or spin–orbit coupling. The free electrons' damping isn't calculated, but taken as 0.1 eV. The transitions between bands are smeared by 0.1 eV, and their lifetimes, which would smooth peaks and dips, are left out.", "A reflectance is a flat surface's at normal incidence, and the colour is that of its mirror reflection in daylight. They and ε are means over polarisations. The film is free-standing and has that mean ε, and the sunlight is AM1.5G. The sphere is far smaller than the wavelength, and a value for a range is a mean over photon energy.", "The lowest plasmon is taken as the first energy at which ε₁ rises through zero with an ε₂ under 2, or under 5 if that zero is sharp. The strongest peak of energy loss can lie far higher. Over 8 eV ε₁ often grazes zero, so the plasmon can be many eV wide, and another zero could have counted. Its energy hasn't been tested against measurement."], "values": {"unscreened_plasma_energy_of_free_electrons_eV": 3.82, "least_unscreened_plasma_energy_over_polarisations_eV": 3.54, "polarisation_of_plasmon_and_onset": "along b", "lowest_plasmon_eV": 16.52, "interband_onset_eV": null, "reflectance_percent": {"450 nm": 46, "550 nm": 47, "633 nm": 58, "650 nm": 60}, "permittivity_at_633_nm": {"ε1": -6.2, "ε2": 12}, "interband_ε2": {"0.5 eV": 66, "0.75 eV": 55, "1 eV": 43, "1.25 eV": 29, "1.5 eV": 22, "2 eV": 11, "3 eV": 9.2, "5 eV": 5.6}, "plasmonic_quality_−ε1/ε2_at_633_nm": 0.54, "colour_CIELAB": {"L*": 76, "a*": 5, "b*": 3, "C*": 6}, "sunlight_absorbed_by_an_opaque_piece_percent": 39, "daylight_through_a_10_nm_film_percent": 37, "width_of_hyperbolic_range_eV": 0.0, "absorption_of_a_small_sphere_in_water_um2_per_um3": {"400 to 700 nm": 23, "700 to 1350 nm": 5.1}, "mean_interband_ε2_from_800_to_2500_nm": 42}, "structure": {"cell": {"a": 5.797, "b": 5.969, "c": 8.302}, "sites": [["Mg", "4i", 0, 0, 0.2474], ["Pd", "4j", 0.5, 0, 0.2657], ["Pd", "8n", 0.2379, 0.2684, 0], ["P", "2b", 0, 0.5, 0.5]], "relaxed_in": "r²SCAN", "starting_structure": "a calculated one from the Alexandria database"}, "ground_state": {"method": "r²SCAN", "program": "dft", "energy_above_hull_meV_per_atom": 23, "magnetic_order": "none"}, "notes_on_the_results": {"notes": ["The free electrons' plasma energy is 3.82 eV (3.5 along a, 4.1 along b and 3.8 along c). The plasmon is given for light polarised along b, where the crystal conducts best. That polarisation's ε₁ first rises through zero at 6.12 eV, but with an ε₂ of 3.8 that is too damped to count as a plasmon. With such a loss a zero counts only if its width is under a fifth of its energy, and this one's width is more than that energy. The lowest zero that is sharp, or has little loss, is the plasmon at 16.52 eV.", "For light polarised along b, the ε₂ of the transitions between bands is already over 1 at 0.3 eV, the lowest energy that is looked at, so no onset is given. A clear window, in which it stays under 1 just above the plasmon, is looked for only where the plasmon lies under 5 eV.", "At 633 nm, depending on the polarisation, it reflects 60% along a, 56% along b and 58% along c, a contrast of 4 points.", "The absorption of a small sphere of it in water has no strong, clear peak between 0.5 and 5 eV, but rises to 81 μm² per μm³ by 5 eV. The sphere's plasmon needs ε₁ near −3.5 and a small ε₂.", "From 5.84 eV to 5.99 eV, ε₁ is negative for one polarisation and positive for another. But to count as hyperbolic it has to be larger in size than ε₂ in both, and no such range is 0.05 eV wide. Within that stretch it comes nearest at 5.92 eV, where ε is 0.02 + 4.0i along a, −0.23 + 3.9i along b and −0.11 + 3.9i along c."]}, "run_times": {"this_property": ["r²SCAN single point with independent-particle optics (9 atoms, 432 k-points, 74 empty bands, k·p interpolation between the k-points): 27 min on 4 vCPUs (AMD EPYC 9R45)."]}}